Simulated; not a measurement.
{"formula": "LaOF", "space_group": "P4/nmm", "property": "pair of antisites", "of": {"defect": "F and O on each other's sites", "charge": 0}, "method": {"name": "r²SCAN supercell, relaxed in a fixed cell", "program": "dft", "known_error": "It wasn't checked against measurement; in our tests larger cells changed it by up to 0.52 eV, and may change it by more where the two atoms aren't neighbours or leave their sites."}, "notes": ["Two nearby atoms of unlike elements, from among F and O, were exchanged in a supercell of 60 atoms that repeats every 10.8 Å, and all atoms were relaxed in the fixed cell.", "Only the neutral defect was calculated, though in a crystal with a gap a charged one may cost less.", "The remaining notes are on the crystal's structure and ground state.", "The gap in r²SCAN is typically 20 to 30% too narrow, by our tests."], "caution": "Some of these results are doubtful; see the notes after them.", "values": {"energy_to_exchange_two_nearby_atoms_eV": 0.46}, "structure": {"origin_choice": 2, "cell": {"a": 4.076, "c": 5.827}, "sites": [["La", "2c", 0.25, 0.25, 0.2156], ["O", "2a", 0.75, 0.25, 0], ["F", "2b", 0.75, 0.25, 0.5]], "relaxed_in": "r²SCAN", "starting_structure": "a calculated one from the Materials Project"}, "ground_state": {"method": "r²SCAN", "program": "dft", "energy_above_hull_meV_per_atom": 0, "magnetic_order": "none"}, "notes_on_the_results": {"notes": ["The pair is F–O (2.91 Å), whose exchange takes 0.46 eV.", "The mean distance to the atoms that were nearest to each site goes from 2.79 to 2.79 Å with O on F's site (4 La, 5 F and 1 O, which end at 2.48 to 3.02 Å) and from 2.39 to 2.49 Å with F on O's site (4 La). Those atoms are each site's nearest before the swap, and needn't be so afterwards.", "The crystal's gap in r²SCAN is 5.05 eV, and the swap leaves no level deep in it, and no free electrons or holes.", "A learned potential (PET-OMat) gave DFT its first guess, and found no other low minimum by pushing the atoms around this pair, leaving aside any in which it goes back. The relaxation kept any symmetry that the pair has, which may be all that stops its atoms from going back."]}, "run_times": {"this_property": ["The learned potential PET-OMat, relaxations of a supercell with an antisite pair (60 atoms, 1 defect position): 40 s on 16 vCPUs (AMD EPYC).", "r²SCAN relaxation in a fixed cell, 2 runs (60 atoms, 2×2×2 k-mesh, 4 steps): 19 to 20 s each on 16 vCPUs (AMD EPYC).", "r²SCAN single point, 3 runs (60 atoms): from 24 s (2×2×2 k-mesh, spin-polarised) to 31 s (3×3×3 k-mesh) on 16 vCPUs (AMD EPYC), summing to 80 s.", "r²SCAN single point, 2 runs (6 atoms): 5 s (80 k-points) and 6 s (270 k-points) on 4 vCPUs (AMD EPYC).", "Together these used 43 vCPU-minutes.", "Its runs, timed or not, include those on the perfect crystal."]}}